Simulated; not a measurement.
{"formula": "SrHfO3", "space_group": "Pnma", "property": "point defect", "of": {"defect": "O vacancy", "site": ["O", "4c", 0.4849, 0.25, 0.5694]}, "method": {"name": "HSE06 supercell at one k-point, with the atoms relaxed from where r²SCAN left them after a search in PBEsol, and corrected for its size, with r²SCAN's changes of energy in a larger supercell of 200 atoms", "program": "VASP 6.6.1, with our DFT code for the band gap and the permittivities, and pydefect 0.10.1 for the correction", "known_error": "Seven anion vacancies' levels were 0.5 eV from measured ones on average; those tests had no larger supercell and no relaxation in the hybrid."}, "notes": ["An element's sites are numbered in the order in which the structure lists them.", "The remaining notes are on the crystal's structure and ground state.", "The gap in r²SCAN is typically 20 to 30% too narrow, by our tests.", "With spin–orbit coupling a gap in r²SCAN is usually too narrow, so it needn't be nearer the real one than the gap without."], "caution": "Some of these results are doubtful; see the notes after them.", "structure": {"cell": {"a": 5.798, "b": 8.164, "c": 5.768}, "sites": [["Sr", "4c", 0.0264, 0.25, 0.4943], ["Hf", "4a", 0, 0, 0], ["O", "4c", 0.4849, 0.25, 0.5694], ["O", "8d", 0.2176, 0.5365, 0.7175]], "relaxed_in": "r²SCAN", "starting_structure": "a calculated one from the Materials Project"}, "values": {"host_band_gap_eV": 5.86, "stable_charges": [2, 1, 0], "further_charges_may_be_stable": true, "transition_levels": [{"charges": "+2/+1", "above_valence_band_eV": 3.58, "below_conduction_band_eV": 2.28}, {"charges": "+1/0", "above_valence_band_eV": 4.43, "below_conduction_band_eV": 1.43}], "capture_of_a_carrier": {"charge_before": 1, "captures": "hole", "zero_phonon_line_eV": 3.58, "relaxation_energy_eV": 1.04, "mean_phonon_energy_meV": 54, "huang_rhys_factor": 19.3, "classical_barrier_to_nonradiative_capture_eV": 1.56, "emission_peak_if_radiative_eV": 2.54, "emission_width_at_300_K_eV": 0.63}}, "ground_state": {"method": "r²SCAN", "program": "our DFT code", "energy_above_hull_meV_per_atom": 0, "magnetic_order": "none"}, "notes_on_the_results": {"notes": ["Charges from +2 to 0 were calculated, in a supercell of 80 atoms whose images lie 11.5 Å apart. There, at one mean-value k-point, away from Γ, VASP relaxed twelve defect structures with PBEsol, and then, with r²SCAN, the best at each charge that the defect held. A relaxation stops, often at its first step in the second functional, once it is predicted to gain under 4 meV more in the first or 8 meV in the second, and that gain is counted. One that runs out of steps may have up to 50 meV left. The size correction (after Kumagai and Oba) uses a static permittivity of 27 to 31 by axis. Each of two sites of O had its own search through the charges. The numbers here are for the site O1, on which the defect costs least in r²SCAN, to within 0.1 eV, in mid-gap.", "VASP then relaxed the perfect cell and three of the defect's structures in HSE06, on the same lattice. The perfect cell's atoms hardly moved. The valence-band top is the perfect cell's highest level, moved by r²SCAN's step from its k-point to the true top, and the gap of 5.9 eV is HSE06's by our DFT code. These values leave out spin–orbit coupling, which narrows the ground state's gap by 0.11 eV.", "With r²SCAN, VASP also relaxed the states that are stable or nearly so in a larger supercell, of 200 atoms whose images lie 15.3 Å apart, and corrected them likewise. That changed their energies by −0.11 eV at +2, +0.02 eV at +1 and +0.06 eV at 0. HSE06 wasn't run in that cell, and its energies at those charges are given the same changes. A still larger cell might move a level by up to as much again, either way.", "As the Fermi level rises through the gap, the defect's charge goes from +2 to +1, then 0. (+2/+1) lies 3.58 eV above the valence-band top and 2.28 eV below the conduction-band bottom. (+1/0) lies 4.43 eV above the valence-band top and 1.43 eV below the conduction-band bottom. No negative state was found to be stable in the gap.", "Counting from the valence-band top, the study from r²SCAN's energies, in the same gap, has (+2/+1) at 3.55 eV; (+1/0) at 4.47 eV.", "At a charge of +2, its 2 nearest Hf (at first 2.08 Å away) move about 0.2 Å outwards, and its nearest Sr (at first 2.53 Å away) moves about 0.15 Å outwards. At a charge of +1, with one unpaired electron and 51% of the atoms' spin on two Hf, its 2 nearest Hf (at first 2.08 Å away) move about 0.1 Å outwards, and its nearest Sr (at first 2.53 Å away) moves about 0.05 Å outwards. At a charge of 0, its 2 nearest Hf (at first 2.08 Å away) move by under 0.05 Å on average, and its nearest Sr (at first 2.53 Å away) moves by under 0.05 Å on average.", "The defect's own relaxation in HSE06 gained 0.01 eV at +2, 0.00 eV at +1 and 0.01 eV at 0.", "At a charge of +1 the defect can capture a hole from the valence-band top, which frees 3.58 eV. The atoms then move, by 2.8 amu^½ Å in mass-weighted distance, and give 1.04 eV to phonons, so the emission peaks at 2.54 eV. Of that relaxation, 0.33 eV is the correction for the cell's size, mostly for the ions' polarisation beyond it. The motion and its forces are only those within the cell. By the forces that set off that motion, the phonons' mean energy is 54 meV, and so the Huang–Rhys factor is 19. That makes the band 0.55 eV wide at half its height in the cold, and 0.63 eV at 300 K. The two states' parabolas cross 1.6 eV up, which is the classical barrier to capture without light. Any error in HSE06's gap passes into these energies. Stiff modes rule the phonons' mean energy, so the Huang–Rhys factor is a lower bound. In our one test, HSE06 put the emission of C in GaN 0.6 eV too low.", "No run was made at a negative charge, since the search stops where PBEsol shows no level of the defect's own for more electrons, so such a state isn't ruled out.", "The levels on the other site are only for information, and are from r²SCAN's energies in the first supercell, counted from HSE06's valence-band top. On O2 it costs 0.02 eV more in mid-gap, and has (+2/+1) at 3.46 eV; (+1/0) at 4.43 eV.", "HSE06 often makes so wide a gap too narrow, by a few tenths of an eV or, in the widest, by over 2 eV, so levels may lie further from one edge or both than is given, and one just inside the true gap may be missed."]}, "run_times": {"this_property": ["Our DFT code, r²SCAN single point (20 atoms, 36 k-points): 7 s on 4 vCPUs (AMD EPYC 9R45).", "Our DFT code, HSE06 single point with band energies (20 atoms, 24 k-points, bands at 5 k-points): 2.0 min on 16 vCPUs (AMD EPYC).", "Our DFT code, r²SCAN single point with band energies (20 atoms, 64 k-points, bands at 4 k-points): 17 s on 4 vCPUs (AMD EPYC).", "Our DFT code, r²SCAN DFPT Γ-point phonons, permittivity and Born charges with their ground state (20 atoms, 36 k-points, further k-points of its own for the field's response): 66 s on 16 vCPUs (AMD EPYC).", "pydefect, finite-size charge corrections, 17 runs: 2 to 3 s each on 4 vCPUs (AMD EPYC), summing to 38 s.", "Its runs, timed or not, include those on the perfect crystal, and the semilocal search for the defect's structures."]}}